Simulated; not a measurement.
{"what": "The passage of one Fe atom through monolayer 1H-TaS₂ with one S vacancy in the upper face.", "series": ["Metals through monolayer 1H-TaS₂ with one S vacancy in the upper face (the metal changes)", "Fe through openings in monolayer 1H-TaS₂ (the opening changes)", "Fe through sheets with one chalcogen vacancy in the upper face (the sheet changes)"], "method": "Plane-wave PAW DFT in our DFT code, with a smooth cutoff about 510 eV, Gaussian smearing of 0.1 eV, a dipole correction and a search for lower electronic states at each minimum and top. Structures, and every value that names no other method, are from rev-vdW-DF2 on a shifted 2×2 k-mesh, at its own lattice constant. The values of r²SCAN+rVV10, RPBE are single points at those structures, and not their own minima or saddles. RPBE has no dispersion. In our tests r²SCAN+rVV10 made cells of this sheet magnetic with no guest, which is probably false and makes that method's values noisy. Each value under energies includes the change that rev-vdW-DF2 gave on a shifted 4×4 k-mesh. The periodic cell is neutral, with one guest, and the sheet free-standing, with no substrate, metal film or field. Energies are static, with no zero-point or thermal terms, and with collinear spin and no spin–orbit coupling.", "search": "The learned potential PET-MAD-S 1.6 proposed the structures: it dropped the atom on up to ten spots of each face (or of one, where they're alike) and put it at 16 random places in the sheet, all within 2.5 Å of the defect's middle, and relaxed 15 ways through, of which 1 had its minima relaxed in DFT. The minima and tops given here were then relaxed in rev-vdW-DF2, with every atom free and the cell fixed, the tops by a climbing elastic band. The atom was also dropped into the widest channel in rev-vdW-DF2 itself. The path is the lowest over all those hops, which may be joined through copies by symmetry. Hops that looked far lower than the highest weren't climbed. No search was made for a path on which one of the sheet's atoms goes on in the guest's place, so a lower route may exist. Bands were split at their relaxed dips, which then count as stops.", "lab_check": "The barriers are unchecked, as we found no measured one for a metal's passage through a known opening. Against related measurements, mostly on supported sheets or bulk crystals, r²SCAN+rVV10 missed two of our marks. Taking a top under the free atom's energy plus 0.3 eV as passable, it gave 4 of 5 reported outcomes (3 of them inferred with DFT's help), but not the only one that was blocked, Au at bilayer silica. For K on graphene it gave a binding 46% (0.46 eV) stronger, and a height just over 7% lower, than those on graphite, against marks of 25% and 7%. It met our marks on 6 bond lengths in graphene's holes (1.2% off on average; 4 are EXAFS fits of N-doped carbon powders) and on adatoms' sites and magnetism (5 of 6 right, but not Co's site).", "known_errors": "The search can miss a lower path or minimum. A second one, with other random starts and twice the effort, moved 5 of 58 random cases' barriers by over 0.1 eV: one down by 0.4 eV (53%), and four up by 8 to 14%. Another learned potential led DFT to a barrier over 0.1 eV lower in 2 of 27 (by 4 to 5%), and to such a deeper minimum in 1 of 28 (by 7% of its binding). Cells about twice as large moved 10 barriers by 0.05 eV on average (1.5% of their mean, but 45% of the smallest), and their binding energies by up to 7%, though the cases that depend most on the k-mesh weren't among them. In 4 cases VASP, on the same structures, differed by up to 0.02 eV in the barrier (at most 8%) and up to 0.13 eV in the binding energy (29% of that one).", "definitions": "A minimum counts if the guest has pulled none of the sheet's atoms from its place and lies within 3.3 Å of the defect's axis, or else only where no other was found. A landing is the lowest such one that an atom dropped from that side relaxed into, which can lie within the sheet, or at which the proposed paths stopped at over 2.1 Å from the middle on that side, if the way from there has the same top. A barrier is the path's top over that landing, so it leaves out the energy to get away again afterwards. The binding energy is the free atom's and the empty sheet's, less that of the deepest minimum that counts, which needn't lie on the path. A height is over the sheet's middle plane, as that lies about the atom. The solid metal is bcc Fe. Where the atom slides on from such a landing, over humps of under 0.1 eV, to a minimum that still lies over 0.2 Å on its side, that is the landing instead.", "empty_sheet": {"cell": "Ta16S31", "unstrained_lattice_constant_A": 3.325, "faces_are_alike": false, "widest_straight_channel_radius_to_the_nuclei_A": 1.9, "cell_moment_muB": {"rev-vdW-DF2": 0.0, "r²SCAN+rVV10": 0.07, "RPBE": 0.0}, "work_function_of_the_upper_face_eV": 5.92, "about": "This is the lowest form that was found from starts near the plain cut. One whose atoms have hopped to other sites could be lower.", "largest_move_as_the_opening_relaxed_A": 0.66}, "free_atom_moment_muB": {"rev-vdW-DF2": 4.0, "r²SCAN+rVV10": 4.0, "RPBE": 4.0}, "outcome": "From above the atom can stop at a height of 1.8 Å, but a way that never rises more than 0.1 eV above that leads on to a minimum that is 0.13 eV lower, in rev-vdW-DF2 on the coarser k-mesh. So that minimum is taken as the landing.", "energies": {"barrier_from_above_eV": {"rev-vdW-DF2": 1.69, "r²SCAN+rVV10": 2.02, "RPBE": 1.86}, "barrier_from_below_eV": {"rev-vdW-DF2": 1.78, "r²SCAN+rVV10": 2.11, "RPBE": 1.97}, "binding_energy_eV": {"rev-vdW-DF2": 4.06, "r²SCAN+rVV10": 3.91, "RPBE": 3.29}, "top_over_the_free_atom_eV": {"rev-vdW-DF2": -2.29, "r²SCAN+rVV10": -1.8, "RPBE": -1.32}, "deepest_minimum_over_the_solid_metal_eV": {"rev-vdW-DF2": 0.97}, "top_over_the_solid_metal_eV": {"rev-vdW-DF2": 2.74}, "deepest_minimum_over_an_adatom_on_the_perfect_sheet_eV": {"rev-vdW-DF2": 0.27, "r²SCAN+rVV10": 0.05, "RPBE": 0.26}, "top_over_an_adatom_on_the_perfect_sheet_eV": {"rev-vdW-DF2": 2.04, "r²SCAN+rVV10": 2.16, "RPBE": 2.23}}, "agreement": {"barrier_from_above": "The 3 functionals span 0.33 eV (20% of rev-vdW-DF2's value), and agree on the sign.", "binding_energy": "The 3 functionals span 0.77 eV (19% of rev-vdW-DF2's value), and agree on the sign.", "top_over_the_free_atom": "The 3 functionals span 0.97 eV (42% of rev-vdW-DF2's value), and agree on the sign."}, "rates": {"about": "log₁₀ of the passages a second of an atom at the upper landing, by Arrhenius's law with an assumed, and not calculated, attempt frequency of 10¹³ per second. It leaves out getting away on the far side, and the atom's leaving by easier ways.", "at_100_C": {"rev-vdW-DF2": -9.8, "r²SCAN+rVV10": -14.3, "RPBE": -12.1, "spread_in_decades": 4.5}, "at_400_C": {"rev-vdW-DF2": 0.3, "r²SCAN+rVV10": -2.1, "RPBE": -0.9, "spread_in_decades": 2.5}}, "landing_from_above": {"height_A": 1.3, "nearest_neighbours_A": {"S": [2.29, 2.29, 2.34], "Ta": [2.58, 2.58, 2.98]}, "guest_hirshfeld_moment_muB": 2.26, "guest_bader_charge_e": 0.42, "largest_move_of_a_sheet_atom_A": 0.31, "cell_moment_muB": {"rev-vdW-DF2": 2.29, "r²SCAN+rVV10": 3.07, "RPBE": 2.36}, "work_function_of_the_upper_face_eV": 5.72}, "landing_from_below": {"height_A": -1.86, "nearest_neighbours_A": {"S": [2.17, 2.18, 2.18], "Ta": [2.69, 2.69, 2.77]}, "guest_hirshfeld_moment_muB": 2.14, "guest_bader_charge_e": 0.47, "largest_move_of_a_sheet_atom_A": 0.21, "cell_moment_muB": {"rev-vdW-DF2": 2.56, "r²SCAN+rVV10": 3.86, "RPBE": 2.79}, "about_the_moments": "On the finer k-mesh rev-vdW-DF2 gives the cell 2.83 μB, so these moments, and the splitting of any levels, come partly from the coarser one.", "work_function_of_the_upper_face_eV": 5.87}, "top_of_the_path": {"height_A": -0.31, "nearest_neighbours_A": {"S": [2.22, 2.27, 2.29, 2.45], "Ta": [2.36, 2.39, 2.45]}, "guest_hirshfeld_moment_muB": 1.46, "guest_bader_charge_e": 0.28, "largest_move_of_a_sheet_atom_A": 1.8, "cell_moment_muB": {"rev-vdW-DF2": 2.31, "r²SCAN+rVV10": 3.42, "RPBE": 2.69}, "work_function_of_the_upper_face_eV": 5.85, "energy_of_bending_the_sheet_alone_eV": 1.8}, "path": {"about": "From above to below, in rev-vdW-DF2, without the finer mesh. Energies count from the landing from above, and the images' include the smearing's entropy.", "steps": [{"minimum_eV": 0.0, "height_A": 1.3, "nearest_neighbours_A": {"S": [2.29, 2.29, 2.34], "Ta": [2.58, 2.58, 2.98]}}, {"hop": "climbed", "top_eV": 1.69, "images_height_A": [1.3, 1.2, 0.8, 0.25, -0.1], "images_eV": [0.0, 0.21, 1.11, 1.68, 1.26], "images_cell_moment_muB": [2.3, 2.3, 2.4, 2.1, 0.2]}, {"minimum_eV": 1.27, "height_A": -0.1, "nearest_neighbours_A": {"S": [2.24, 2.29, 2.3, 2.31, 2.32], "Ta": [2.3, 2.42, 2.42]}}, {"hop": "climbed", "top_eV": 1.43, "images_height_A": [-0.1, -0.11, 0.0, -0.0, 0.02], "images_eV": [1.26, 1.31, 1.42, 1.32, 1.26], "images_cell_moment_muB": [0.2, 0.3, 0.0, 0.3, 0.2]}, {"minimum_eV": 1.27, "height_A": 0.02, "nearest_neighbours_A": {"S": [2.24, 2.29, 2.29, 2.31, 2.32], "Ta": [2.3, 2.42, 2.42]}}, {"hop": "climbed", "top_eV": 1.69, "images_height_A": [0.02, -0.31, -0.82, -1.33, -1.44], "images_eV": [1.26, 1.68, 1.22, 0.19, 0.0], "images_cell_moment_muB": [0.2, 2.3, 1.9, 2.3, 2.3]}, {"minimum_eV": 0.0, "height_A": -1.44, "nearest_neighbours_A": {"S": [2.28, 2.29, 2.34], "Ta": [2.58, 2.58, 2.98]}}, {"hop": "climbed", "top_eV": 0.08, "images_height_A": [-1.44, -1.52, -1.58, -1.82, -1.87], "images_eV": [0.0, 0.03, 0.08, -0.04, -0.09], "images_cell_moment_muB": [2.3, 2.4, 2.5, 2.7, 2.8]}, {"minimum_eV": -0.11, "height_A": -1.86, "nearest_neighbours_A": {"S": [2.17, 2.18, 2.18], "Ta": [2.69, 2.69, 2.77]}}], "crosses_this_far_from_the_axis_A": 2.1}, "structures": {"about": "Cartesian positions in Å, from rev-vdW-DF2, of the guest and of 24 of the sheet's atoms about its way.", "cell": [[13.302, 0.0, 0.0], [-6.651, 11.52, 0.0], [0.0, 0.0, 17.0]], "empty": ["Ta -1.92 1.11 -0.05", "S 0.00 0.00 -0.91", "Ta -3.37 3.79 0.00", "S -1.64 2.89 1.57", "S -1.68 2.93 -1.62", "Ta 0.00 -2.22 -0.06", "S 1.67 -2.86 1.57", "S 1.70 -2.92 -1.63", "Ta 1.93 1.11 -0.06", "S 3.31 -0.02 1.57", "S 3.38 -0.01 -1.63", "Ta 0.00 3.83 -0.02", "S 1.64 2.88 1.57", "S 1.68 2.93 -1.63", "Ta 3.33 -1.92 -0.02", "S -4.97 -2.87 1.56", "S -4.98 -2.88 -1.57", "Ta -4.97 1.02 0.00", "S -3.32 -0.02 1.57", "S -3.37 -0.01 -1.62", "Ta -1.61 -4.81 0.00", "Ta -3.32 -1.92 -0.02", "S -1.67 -2.86 1.57", "S -1.70 -2.92 -1.63"], "landing_from_above": ["Fe -1.08 -0.62 1.34", "Ta -2.05 1.13 -0.29", "S 0.04 0.02 -0.60", "Ta -3.36 3.83 -0.06", "S -1.66 2.83 1.48", "S -1.61 3.00 -1.71", "Ta -0.04 -2.34 -0.28", "S 1.62 -2.85 1.49", "S 1.79 -2.90 -1.71", "Ta 1.98 1.14 0.18", "S 3.37 -0.07 1.69", "S 3.33 0.02 -1.52", "Ta 0.00 3.88 0.00", "S 1.62 2.95 1.69", "S 1.69 2.88 -1.52", "Ta 3.35 -1.93 -0.01", "S -4.96 -2.86 1.57", "S -5.01 -2.89 -1.58", "Ta -5.00 1.01 -0.03", "S -3.28 -0.02 1.57", "S -3.46 -0.07 -1.74", "Ta -1.62 -4.84 -0.03", "Ta -3.37 -1.94 -0.04", "S -1.66 -2.83 1.58", "S -1.79 -2.96 -1.73"], "landing_from_below": ["Fe -1.52 -0.88 -1.86", "Ta -1.98 1.10 -0.10", "S 0.08 0.05 -0.74", "Ta -3.36 3.80 0.01", "S -1.62 2.85 1.56", "S -1.67 2.95 -1.63", "Ta -0.04 -2.26 -0.10", "S 1.66 -2.82 1.56", "S 1.72 -2.92 -1.63", "Ta 1.98 1.14 0.07", "S 3.36 -0.04 1.63", "S 3.37 0.01 -1.57", "Ta 0.00 3.84 -0.01", "S 1.65 2.93 1.63", "S 1.69 2.92 -1.57", "Ta 3.33 -1.92 -0.01", "S -4.96 -2.86 1.54", "S -5.01 -2.89 -1.63", "Ta -5.01 1.01 -0.01", "S -3.34 -0.04 1.51", "S -3.48 0.07 -1.78", "Ta -1.63 -4.84 -0.01", "Ta -3.38 -1.95 -0.11", "S -1.70 -2.87 1.51", "S -1.69 -3.05 -1.78"], "top_of_the_path": ["Fe -1.62 -0.85 -0.37", "Ta -1.88 1.49 -0.18", "S 0.02 -0.04 0.89", "Ta -3.42 3.89 -0.07", "S -1.64 3.01 1.58", "S -1.67 3.09 -1.84", "Ta 0.18 -2.38 0.29", "S 1.88 -2.99 1.78", "S 1.67 -2.88 -1.50", "Ta 1.87 1.13 -0.05", "S 3.36 0.03 1.56", "S 3.29 -0.04 -1.62", "Ta 0.04 3.90 -0.10", "S 1.67 2.93 1.53", "S 1.66 2.90 -1.68", "Ta 3.37 -1.91 0.03", "S -5.12 -2.95 1.53", "S -5.12 -2.96 -1.71", "Ta -4.92 1.01 -0.14", "S -3.21 -0.09 1.33", "S -3.26 -0.04 -1.74", "Ta -1.65 -4.83 -0.02", "Ta -3.61 -2.13 -0.10", "S -1.80 -2.95 1.59", "S -1.59 -2.79 -1.55"]}, "run_times": ["relaxation with rev-vdW-DF2 in our DFT code (3 atoms): 9 s on 8 vCPUs (AMD EPYC).", "starting structures, relaxed by the learned potential PET-MAD-S 1.6 (47 atoms): 53 s on 4 vCPUs (AMD EPYC).", "rev-vdW-DF2 relaxations in our DFT code, with searches for lower electronic states, 29 runs (47 to 48 atoms): 70 to 1,048 s each on 16 vCPUs (AMD EPYC, Intel Xeon).", "a search for resting places and paths, by the learned potential PET-MAD-S 1.6 (48 atoms): 716 s on 8 vCPUs (AMD EPYC).", "rev-vdW-DF2 climbing elastic band in our DFT code, with a search for lower electronic states at its top, 5 runs (48 atoms): 509 to 2,739 s each on 16 vCPUs (AMD EPYC, Intel Xeon).", "single points in our DFT code, with searches for lower electronic states, by rev-vdW-DF2, r²SCAN+rVV10, RPBE, 5 runs (1 to 48 atoms): 495 to 1,828 s each on 16 vCPUs (AMD EPYC, Intel Xeon).", "single points in our DFT code, with searches for lower electronic states, by rev-vdW-DF2 (47 atoms): 109 s on 16 vCPUs (AMD EPYC).", "rev-vdW-DF2 relaxation of the solid metal in our DFT code (1 atoms): 16 s on 8 vCPUs (Intel Xeon)."]}